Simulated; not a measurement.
{"material": "amorphous Ca₂La₂O₅ on Si", "family": "amorphous insulators on silicon, germanium and other cubic channels", "design": {"channel": "Si", "host": "La", "guest": "Ca", "share": 0.5, "nitrogen": 0}, "what": "one periodic stack of amorphous Ca₂La₂O₅ and Si(001), with two interfaces", "formula": "Ca24La24O76Si88", "method": "A stack is periodic, with two abrupt interfaces on Si(001), and has no native oxide, interlayer, hydrogen or fixed charge. The insulator has just enough extra anions to take the electrons of the faces' cut bonds. The insulator was melted and quenched between the faces by the learned potential PET-MAD, with every mass set to 25 u, under restraints that keep the channel whole, its back bonds free of anions, the anions apart and the film unpolarised. Then r²SCAN relaxed it for up to about eight steps at one k-point, with the channel's inner planes held, and lined up the two sides by the potentials at their atoms. The insulator's edges are medians over 6 cells of the glass alone, which PET-MAD quenched and r²SCAN relaxed. They are from PBE0 with 1/ε∞ of exact exchange, in one snapshot of PET-MAD's zero-point and 300 K vibrations. The channel's edges are HSE06's at r²SCAN's lattice, with the valence edge raised as spin–orbit coupling raises r²SCAN's. The code is our DFT code, but for the channel's lattice and spin–orbit shift and the glass's ε∞, which are VASP's.", "check_against_measurements": {"summary": "This method failed its check, against internal photoemission from one group on 12 channels and photoemission from seven groups on silicon. Between channels, a change in the insulator's conduction edge over the channel's valence edge was 0.68 eV off (root mean square), where 0.5 was allowed and predicting no change gives 0.70. A change of insulator was 0.69 eV off for electrons, against 0.64, and 0.87 for holes, against 0.92. Without silica, both were about twice as far off as predicting no change. Against internal photoemission, the conduction edges of insulators other than silica lay 0.5 eV too low on silicon, on average, and 0.5 eV too high on germanium. Barriers for holes were 0.7 eV too high on average, and Al₂O₃'s and HfO₂'s on silicon 0.9 to 2.3 eV too high. Nine of the alloy channels weren't compared, SiGe among them. The channel's gap, which the barrier for electrons subtracts, is unchecked, as are the density, the permittivity and the bonds.", "properties": {}}, "caveats": ["The potential feels no long-range field, and it sets where the ions near the interface end up, and so the interface's dipole. Melting eight pairs again in r²SCAN moved their mean barriers by up to 0.7 eV, and the standard errors leave that out.", "A stack has a gap if r²SCAN gives it over 0.3 eV at its one k-point. The others are averaged in, and the mean is unsound if they are the majority.", "By our own rule, a cell is partly crystallised if its cations' strongest Bragg peak is over half a perfect crystal's. Glassy ones have 0.15 to 0.4 of it, and some lie between.", "The hybrid's gaps of these glasses can miss those of real films by about 2 eV either way. Silica's is 9.9 eV against a measured 8.9 (Afanas'ev and Stesmans, 2000)."], "against_photoemission": "This very pair wasn't compared. In the check's AlLaO₃ on Si, the insulator's conduction edge over the channel's valence edge is within 0.1 eV of one group's measured value, and the barrier for holes is 0.36 eV above what follows from that group's gap of the insulator. In the check's LaLuO₃ on Si, the insulator's conduction edge over the channel's valence edge is 0.12 eV below one group's measured value, and the barrier for holes is 0.21 eV above what follows from that group's gap of the insulator. In the check's LaScO₃ on Si, the insulator's conduction edge over the channel's valence edge is 0.18 eV below one group's measured value, and the barrier for holes is within 0.1 eV of what follows from that group's gap of the insulator. This design may miss by another amount.", "this_stack": {"electron_barrier_ev": 1.848, "hole_barrier_ev": 2.09, "r2scan_gap_at_one_k_point_ev": 1.231}, "mean_of_all_stacks": {"electron_barrier_ev": 1.718, "hole_barrier_ev": 2.22, "percent_with_a_gap": 100.0}, "partly_crystallised": false, "strongest_bragg_peak_of_the_cations": 0.331, "mean_atom_of_the_channel_faces": {"bonds_to_insulator_anions": 2.0, "bonds_to_insulator_cations": 0.0, "bonds_along_the_face": 0.0, "share_with_under_four_bonds": 0.0}, "largest_force_left_ev_angstrom": 0.105, "quench_ps": 13.8, "structure_from_learned_potential": {"lattice_angstrom": [[10.88, 0.0, 0.0], [0.0, 10.88, 0.0], [0.0, 0.0, 33.473]], "sites_fractional": [["Si", 0.0239, 0.0199, 0.4019], ["Si", 0.2259, 0.2277, 0.4073], ["Si", 0.981, 0.4768, 0.4081], ["Si", 0.2676, 0.7723, 0.4053], ["Si", 0.4733, 0.9797, 0.4067], ["Si", 0.767, 0.2756, 0.4069], ["Si", 0.5258, 0.5192, 0.405], ["Si", 0.7268, 0.7303, 0.4086], ["Si", 0.1238, 0.3735, 0.3668], ["Si", 0.3712, 0.1242, 0.3664], ["Si", 0.1296, 0.8766, 0.3633], ["Si", 0.3767, 0.6257, 0.3668], ["Si", 0.6273, 0.3762, 0.3646], ["Si", 0.8737, 0.1292, 0.3657], ["Si", 0.6209, 0.8728, 0.3669], ["Si", 0.8768, 0.6272, 0.3689], ["Si", 0.9998, 0.2516, 0.3247], ["Si", 0.2521, 0.0021, 0.3236], ["Si", 0.9992, 0.7494, 0.3259], ["Si", 0.2504, 0.4996, 0.3263], ["Si", 0.4988, 0.2493, 0.3258], ["Si", 0.7487, 0.9989, 0.3262], ["Si", 0.4997, 0.7493, 0.3248], ["Si", 0.7535, 0.5035, 0.3253], ["Si", 0.125, 0.125, 0.2844], ["Si", 0.375, 0.375, 0.2844], ["Si", 0.125, 0.625, 0.2844], ["Si", 0.375, 0.875, 0.2844], ["Si", 0.625, 0.125, 0.2844], ["Si", 0.875, 0.375, 0.2844], ["Si", 0.625, 0.625, 0.2844], ["Si", 0.875, 0.875, 0.2844], ["Si", 0.0, 0.0, 0.2438], ["Si", 0.25, 0.25, 0.2438], ["Si", 0.0, 0.5, 0.2438], ["Si", 0.25, 0.75, 0.2438], ["Si", 0.5, 0.0, 0.2438], ["Si", 0.75, 0.25, 0.2438], ["Si", 0.5, 0.5, 0.2438], ["Si", 0.75, 0.75, 0.2438], ["Si", 0.125, 0.375, 0.2031], ["Si", 0.375, 0.125, 0.2031], ["Si", 0.125, 0.875, 0.2031], ["Si", 0.375, 0.625, 0.2031], ["Si", 0.625, 0.375, 0.2031], ["Si", 0.875, 0.125, 0.2031], ["Si", 0.625, 0.875, 0.2031], ["Si", 0.875, 0.625, 0.2031], ["Si", 0.0, 0.25, 0.1625], ["Si", 0.25, 0.0, 0.1625], ["Si", 0.0, 0.75, 0.1625], ["Si", 0.25, 0.5, 0.1625], ["Si", 0.5, 0.25, 0.1625], ["Si", 0.75, 0.0, 0.1625], ["Si", 0.5, 0.75, 0.1625], ["Si", 0.75, 0.5, 0.1625], ["Si", 0.125, 0.125, 0.1219], ["Si", 0.375, 0.375, 0.1219], ["Si", 0.125, 0.625, 0.1219], ["Si", 0.375, 0.875, 0.1219], ["Si", 0.625, 0.125, 0.1219], ["Si", 0.875, 0.375, 0.1219], ["Si", 0.625, 0.625, 0.1219], ["Si", 0.875, 0.875, 0.1219], ["Si", 0.0005, 1.0, 0.0789], ["Si", 0.2537, 0.2475, 0.0801], ["Si", 0.003, 0.5002, 0.0808], ["Si", 0.2524, 0.7479, 0.0818], ["Si", 0.4989, 0.0028, 0.0816], ["Si", 0.7534, 0.2461, 0.0802], ["Si", 0.5053, 0.4952, 0.0796], ["Si", 0.7533, 0.748, 0.0805], ["Si", 0.1319, 0.3753, 0.0402], ["Si", 0.3823, 0.1285, 0.0378], ["Si", 0.135, 0.8758, 0.0401], ["Si", 0.3785, 0.6233, 0.0407], ["Si", 0.6346, 0.3704, 0.0376], ["Si", 0.8754, 0.1239, 0.0361], ["Si", 0.6244, 0.876, 0.0427], ["Si", 0.8837, 0.629, 0.0387], ["Si", 0.9886, 0.276, 0.9989], ["Si", 0.2778, 0.9803, 0.999], ["Si", 0.0372, 0.7322, 0.9988], ["Si", 0.2431, 0.5137, 0.9987], ["Si", 0.5307, 0.2259, 0.9949], ["Si", 0.7258, 0.0069, 0.998], ["Si", 0.483, 0.7714, 0.0024], ["Si", 0.7822, 0.4817, 0.9987], ["O", 0.1593, 0.8396, 0.8065], ["O", 0.5512, 0.6988, 0.5327], ["O", 0.8741, 0.7134, 0.5349], ["Ca", 0.9224, 0.3717, 0.8716], ["O", 0.5989, 0.713, 0.69], ["Ca", 0.3606, 0.7398, 0.819], ["O", 0.8062, 0.7126, 0.8065], ["O", 0.7317, 0.028, 0.6755], ["O", 0.291, 0.4744, 0.9544], ["O", 0.928, 0.6814, 0.631], ["Ca", 0.7449, 0.0081, 0.445], ["O", 0.2512, 0.7392, 0.725], ["O", 0.0079, 0.7751, 0.9533], ["O", 0.3788, 0.2558, 0.8632], ["O", 0.0011, 0.4205, 0.5865], ["Ca", 0.3874, 0.7396, 0.5728], ["O", 0.23, 0.099, 0.7936], ["O", 0.6657, 0.1643, 0.5893], ["O", 0.1949, 0.5231, 0.5265], ["O", 0.1392, 0.3886, 0.8827], ["O", 0.6794, 0.4035, 0.7351], ["O", 0.2988, 0.3382, 0.7525], ["O", 0.1991, 0.6743, 0.8791], ["Ca", 0.0068, 0.0528, 0.4999], ["O", 0.7669, 0.9371, 0.9569], ["O", 0.9775, 0.2459, 0.8155], ["O", 0.7083, 0.2255, 0.4482], ["La", 0.6556, 0.769, 0.7593], ["Ca", 0.2192, 0.5344, 0.7463], ["La", 0.4899, 0.4309, 0.7807], ["Ca", 0.3271, 0.4975, 0.8754], ["La", 0.9897, 0.7491, 0.4751], ["O", 0.3712, 0.8744, 0.4185], ["La", 0.0002, 0.8221, 0.5836], ["O", 0.5314, 0.2848, 0.6617], ["Ca", 0.3327, 0.3143, 0.6858], ["O", 0.4886, 0.2856, 0.9527], ["O", 0.9789, 0.231, 0.5264], ["La", 0.7469, 0.2384, 0.5283], ["La", 0.2416, 0.2321, 0.9204], ["O", 0.9613, 0.9558, 0.4405], ["La", 0.1688, 0.5226, 0.6113], ["O", 0.0768, 0.8691, 0.5189], ["O", 0.2706, 0.3136, 0.6144], ["La", 0.2241, 0.9792, 0.6386], ["La", 0.55, 0.9053, 0.9149], ["Ca", 0.0955, 0.2395, 0.5827], ["Ca", 0.52, 0.5152, 0.9514], ["Ca", 0.0515, 0.7241, 0.6881], ["O", 0.3674, 0.0659, 0.6825], ["La", 0.3751, 0.678, 0.6752], ["O", 0.0413, 0.0474, 0.6035], ["O", 0.1279, 0.0922, 0.8847], ["O", 0.9149, 0.585, 0.883], ["Ca", 0.6897, 0.5834, 0.8505], ["O", 0.3923, 0.5685, 0.6114], ["O", 0.6313, 0.618, 0.4209], ["Ca", 0.6192, 0.5288, 0.5006], ["O", 0.7277, 0.537, 0.958], ["O", 0.1956, 0.7708, 0.6183], ["O", 0.8899, 0.3832, 0.9849], ["Ca", 0.8697, 0.3922, 0.7708], ["O", 0.3173, 0.5279, 0.8098], ["O", 0.043, 0.5045, 0.7823], ["Ca", 0.8327, 0.543, 0.5845], ["O", 0.1023, 0.9438, 0.6948], ["O", 0.8255, 0.1961, 0.7428], ["O", 0.5644, 0.1994, 0.7861], ["Ca", 0.5839, 0.2901, 0.8899], ["Ca", 0.9942, 0.4313, 0.5173], ["Ca", 0.0869, 0.5621, 0.9207], ["O", 0.1217, 0.1229, 0.4208], ["O", 0.384, 0.8769, 0.9854], ["La", 0.6338, 0.1937, 0.7221], ["O", 0.7472, 0.3873, 0.8285], ["La", 0.2614, 0.5094, 0.4677], ["O", 0.4615, 0.8951, 0.7778], ["O", 0.0353, 0.5182, 0.4515], ["O", 0.6706, 0.7692, 0.8872], ["La", 0.9309, 0.0672, 0.9229], ["O", 0.5307, 0.4854, 0.8868], ["O", 0.6229, 0.0379, 0.861], ["O", 0.6597, 0.4771, 0.6108], ["O", 0.795, 0.022, 0.5081], ["O", 0.2041, 0.7126, 0.4443], ["O", 0.532, 0.0403, 0.4461], ["La", 0.1812, 0.3093, 0.811], ["La", 0.6276, 0.4962, 0.6782], ["La", 0.9112, 0.0014, 0.7266], ["O", 0.862, 0.8022, 0.715], ["La", 0.5413, 0.0607, 0.6368], ["O", 0.8605, 0.9871, 0.7928], ["Ca", 0.8354, 0.0787, 0.6174], ["O", 0.5393, 0.3359, 0.5222], ["O", 0.7688, 0.79, 0.4509], ["Ca", 0.8124, 0.7157, 0.9322], ["La", 0.7009, 0.8448, 0.5363], ["O", 0.9606, 0.9061, 0.8762], ["O", 0.8742, 0.3751, 0.4182], ["O", 0.7918, 0.4444, 0.5225], ["O", 0.3806, 0.8979, 0.8725], ["Ca", 0.7632, 0.797, 0.6576], ["Ca", 0.0552, 0.0251, 0.8242], ["La", 0.0167, 0.6757, 0.824], ["La", 0.2663, 0.9426, 0.7466], ["O", 0.133, 0.6158, 0.9886], ["Ca", 0.4911, 0.2497, 0.463], ["O", 0.622, 0.109, 0.9815], ["O", 0.1791, 0.5435, 0.6778], ["La", 0.7658, 0.1697, 0.8199], ["O", 0.7866, 0.8925, 0.5968], ["O", 0.4792, 0.4636, 0.4476], ["O", 0.5396, 0.7225, 0.9609], ["O", 0.8146, 0.2026, 0.8916], ["O", 0.0458, 0.2275, 0.9573], ["O", 0.4344, 0.5035, 0.7084], ["Ca", 0.7813, 0.88, 0.8451], ["O", 0.2266, 0.0241, 0.9561], ["La", 0.1806, 0.8754, 0.8999], ["La", 0.4315, 0.0693, 0.8256], ["La", 0.4864, 0.3756, 0.5922], ["O", 0.5544, 0.6311, 0.795], ["O", 0.2836, 0.2875, 0.4472], ["O", 0.4248, 0.9171, 0.6062]]}, "structure_after_r2scan": {"lattice_angstrom": [[10.88, 0.0, 0.0], [0.0, 10.88, 0.0], [0.0, 0.0, 33.473]], "sites_fractional": [["Si", 0.0178, 0.0225, 0.4023], ["Si", 0.2166, 0.2315, 0.4088], ["Si", 0.9766, 0.478, 0.4094], ["Si", 0.2625, 0.7743, 0.4056], ["Si", 0.4674, 0.9791, 0.4076], ["Si", 0.7633, 0.2793, 0.4072], ["Si", 0.5181, 0.5218, 0.4036], ["Si", 0.719, 0.7307, 0.4087], ["Si", 0.1188, 0.376, 0.3672], ["Si", 0.3663, 0.1273, 0.3679], ["Si", 0.1254, 0.8796, 0.3639], ["Si", 0.3707, 0.6292, 0.366], ["Si", 0.6249, 0.3794, 0.3644], ["Si", 0.87, 0.1322, 0.3656], ["Si", 0.6159, 0.8742, 0.3667], ["Si", 0.8729, 0.6285, 0.3698], ["Si", 0.9989, 0.2517, 0.3246], ["Si", 0.2512, 0.0024, 0.324], ["Si", 0.9982, 0.7491, 0.3261], ["Si", 0.2482, 0.4987, 0.3261], ["Si", 0.4976, 0.2485, 0.3262], ["Si", 0.7474, 0.9987, 0.3262], ["Si", 0.4978, 0.7489, 0.3244], ["Si", 0.7534, 0.5038, 0.3252], ["Si", 0.125, 0.125, 0.2844], ["Si", 0.375, 0.375, 0.2844], ["Si", 0.125, 0.625, 0.2844], ["Si", 0.375, 0.875, 0.2844], ["Si", 0.625, 0.125, 0.2844], ["Si", 0.875, 0.375, 0.2844], ["Si", 0.625, 0.625, 0.2844], ["Si", 0.875, 0.875, 0.2844], ["Si", 0.0, 0.0, 0.2438], ["Si", 0.25, 0.25, 0.2438], ["Si", 0.0, 0.5, 0.2438], ["Si", 0.25, 0.75, 0.2438], ["Si", 0.5, 0.0, 0.2438], ["Si", 0.75, 0.25, 0.2438], ["Si", 0.5, 0.5, 0.2438], ["Si", 0.75, 0.75, 0.2438], ["Si", 0.125, 0.375, 0.2031], ["Si", 0.375, 0.125, 0.2031], ["Si", 0.125, 0.875, 0.2031], ["Si", 0.375, 0.625, 0.2031], ["Si", 0.625, 0.375, 0.2031], ["Si", 0.875, 0.125, 0.2031], ["Si", 0.625, 0.875, 0.2031], ["Si", 0.875, 0.625, 0.2031], ["Si", 0.0, 0.25, 0.1625], ["Si", 0.25, 0.0, 0.1625], ["Si", 0.0, 0.75, 0.1625], ["Si", 0.25, 0.5, 0.1625], ["Si", 0.5, 0.25, 0.1625], ["Si", 0.75, 0.0, 0.1625], ["Si", 0.5, 0.75, 0.1625], ["Si", 0.75, 0.5, 0.1625], ["Si", 0.125, 0.125, 0.1219], ["Si", 0.375, 0.375, 0.1219], ["Si", 0.125, 0.625, 0.1219], ["Si", 0.375, 0.875, 0.1219], ["Si", 0.625, 0.125, 0.1219], ["Si", 0.875, 0.375, 0.1219], ["Si", 0.625, 0.625, 0.1219], ["Si", 0.875, 0.875, 0.1219], ["Si", 0.0007, 0.9985, 0.0794], ["Si", 0.253, 0.2474, 0.0806], ["Si", 0.0027, 0.4997, 0.0812], ["Si", 0.2509, 0.7482, 0.0816], ["Si", 0.4985, 0.0023, 0.0817], ["Si", 0.752, 0.2461, 0.0809], ["Si", 0.5044, 0.4951, 0.0802], ["Si", 0.7536, 0.7474, 0.0812], ["Si", 0.1279, 0.3715, 0.0409], ["Si", 0.379, 0.1275, 0.0384], ["Si", 0.1317, 0.8746, 0.0395], ["Si", 0.3749, 0.6195, 0.0413], ["Si", 0.6319, 0.3705, 0.0387], ["Si", 0.8717, 0.1201, 0.038], ["Si", 0.6229, 0.8718, 0.0436], ["Si", 0.8813, 0.6271, 0.0397], ["Si", 0.9817, 0.2703, 0.0009], ["Si", 0.2766, 0.979, 0.999], ["Si", 0.0327, 0.7277, 0.9992], ["Si", 0.2375, 0.5095, 0.9995], ["Si", 0.5277, 0.226, 0.9965], ["Si", 0.7223, 0.0047, 0.9997], ["Si", 0.4812, 0.7669, 0.0038], ["Si", 0.7789, 0.4811, 0.9998], ["O", 0.142, 0.836, 0.8105], ["O", 0.5363, 0.6873, 0.5282], ["O", 0.8583, 0.7036, 0.5324], ["Ca", 0.9063, 0.3747, 0.8662], ["O", 0.569, 0.7211, 0.6863], ["Ca", 0.34, 0.7347, 0.822], ["O", 0.7819, 0.7125, 0.8049], ["O", 0.6987, 0.0232, 0.6729], ["O", 0.2844, 0.4664, 0.9557], ["O", 0.8888, 0.6755, 0.6291], ["Ca", 0.7367, 0.0093, 0.4429], ["O", 0.2139, 0.7387, 0.7221], ["O", 0.001, 0.7677, 0.9539], ["O", 0.3645, 0.2516, 0.8645], ["O", 0.9873, 0.4306, 0.5802], ["Ca", 0.3713, 0.7053, 0.5659], ["O", 0.2125, 0.0968, 0.7939], ["O", 0.6162, 0.1552, 0.5868], ["O", 0.2267, 0.5662, 0.5318], ["O", 0.1232, 0.3846, 0.8828], ["O", 0.6518, 0.4109, 0.7295], ["O", 0.2716, 0.3403, 0.7485], ["O", 0.1961, 0.6695, 0.8813], ["Ca", 0.9884, 0.0528, 0.5006], ["O", 0.7621, 0.9373, 0.9584], ["O", 0.9601, 0.2423, 0.8133], ["O", 0.6986, 0.2254, 0.4471], ["La", 0.6249, 0.7628, 0.7578], ["Ca", 0.1947, 0.5414, 0.7452], ["La", 0.465, 0.4323, 0.7759], ["Ca", 0.3161, 0.4862, 0.8743], ["La", 0.982, 0.7508, 0.4749], ["O", 0.367, 0.8735, 0.4203], ["La", 0.9667, 0.8185, 0.5835], ["O", 0.4905, 0.2878, 0.6612], ["Ca", 0.2942, 0.3546, 0.6819], ["O", 0.4876, 0.2843, 0.9542], ["O", 0.9503, 0.2265, 0.528], ["La", 0.7176, 0.2295, 0.527], ["La", 0.2252, 0.2263, 0.9192], ["O", 0.9529, 0.9576, 0.4405], ["La", 0.1525, 0.5244, 0.6088], ["O", 0.0554, 0.8703, 0.5205], ["O", 0.239, 0.3096, 0.6111], ["La", 0.187, 0.9735, 0.6398], ["La", 0.5346, 0.9015, 0.9142], ["Ca", 0.0594, 0.2384, 0.585], ["Ca", 0.5156, 0.5116, 0.9506], ["Ca", 0.0243, 0.7175, 0.6851], ["O", 0.3509, 0.0108, 0.6828], ["La", 0.3505, 0.6981, 0.6717], ["O", 0.0007, 0.045, 0.6057], ["O", 0.1074, 0.0875, 0.8851], ["O", 0.9048, 0.5856, 0.8818], ["Ca", 0.6674, 0.5819, 0.8482], ["O", 0.3783, 0.5598, 0.6158], ["O", 0.6229, 0.6189, 0.4215], ["Ca", 0.6018, 0.5173, 0.4979], ["O", 0.7249, 0.539, 0.9596], ["O", 0.145, 0.7673, 0.6264], ["O", 0.886, 0.3805, 0.9874], ["Ca", 0.8418, 0.3982, 0.7652], ["O", 0.2933, 0.5209, 0.8091], ["O", 0.0176, 0.5049, 0.7811], ["Ca", 0.8075, 0.5369, 0.5822], ["O", 0.0761, 0.9557, 0.6968], ["O", 0.7929, 0.1971, 0.7409], ["O", 0.5401, 0.1994, 0.7835], ["Ca", 0.5719, 0.2822, 0.8891], ["Ca", 0.9647, 0.4212, 0.5131], ["Ca", 0.0766, 0.557, 0.9199], ["O", 0.1144, 0.1249, 0.422], ["O", 0.3853, 0.8765, 0.9891], ["La", 0.6013, 0.1971, 0.7175], ["O", 0.732, 0.3915, 0.8237], ["La", 0.2589, 0.5177, 0.471], ["O", 0.4396, 0.888, 0.7788], ["O", 0.0323, 0.5198, 0.453], ["O", 0.6554, 0.7672, 0.8865], ["La", 0.9076, 0.0733, 0.9196], ["O", 0.5202, 0.4798, 0.8869], ["O", 0.6049, 0.0398, 0.8615], ["O", 0.639, 0.4535, 0.6072], ["O", 0.7776, 0.0198, 0.5066], ["O", 0.1986, 0.7141, 0.4445], ["O", 0.5255, 0.0377, 0.4475], ["La", 0.1611, 0.3085, 0.8075], ["La", 0.5897, 0.501, 0.6725], ["La", 0.881, 0.0012, 0.7248], ["O", 0.8364, 0.8008, 0.7131], ["La", 0.5071, 0.0233, 0.6349], ["O", 0.843, 0.9898, 0.792], ["Ca", 0.7937, 0.0751, 0.6143], ["O", 0.5178, 0.3276, 0.5185], ["O", 0.7601, 0.7912, 0.4511], ["Ca", 0.807, 0.7172, 0.9288], ["La", 0.6834, 0.8346, 0.5301], ["O", 0.9355, 0.9011, 0.8764], ["O", 0.8713, 0.3755, 0.4216], ["O", 0.7692, 0.4338, 0.521], ["O", 0.3652, 0.8967, 0.8735], ["Ca", 0.7355, 0.7967, 0.6563], ["Ca", 0.0359, 0.0249, 0.8235], ["La", 0.9919, 0.6752, 0.8221], ["La", 0.2446, 0.9368, 0.7468], ["O", 0.128, 0.6113, 0.9897], ["Ca", 0.4754, 0.2471, 0.459], ["O", 0.6203, 0.1095, 0.9851], ["O", 0.1516, 0.5253, 0.676], ["La", 0.7447, 0.1738, 0.8155], ["O", 0.7506, 0.8881, 0.5936], ["O", 0.4658, 0.4621, 0.4448], ["O", 0.533, 0.7182, 0.9619], ["O", 0.7944, 0.2124, 0.8892], ["O", 0.0351, 0.2143, 0.96], ["O", 0.4064, 0.5207, 0.7094], ["Ca", 0.7592, 0.8807, 0.8428], ["O", 0.2323, 0.0187, 0.9551], ["La", 0.1616, 0.8704, 0.8985], ["La", 0.4132, 0.0665, 0.8253], ["La", 0.4655, 0.3482, 0.5908], ["O", 0.5295, 0.6287, 0.7964], ["O", 0.2678, 0.2922, 0.4497], ["O", 0.392, 0.8765, 0.6076]]}, "definitions": "The barrier for holes is the channel's valence edge less the insulator's, and that for electrons is the insulator's conduction edge less the channel's. By our own rule, the glass's valence edge passes over one filled level for every 20 anions, which in oxides usually puts it 0.2 to 0.7 eV under the highest, and with nitrogen can put it further. Its conduction edge passes over up to as many empty levels that are spread over fewer than ten atoms.", "run_times": ["r²SCAN and HSE06 on the channel's crystal in our DFT code (8 atoms): 26 s on 16 vCPUs (Intel Xeon).", "melt, quench and vibrations of the glass with PET-MAD, 6 runs (99 atoms): 1,906 to 2,664 s each on 4 vCPUs (AMD EPYC).", "r²SCAN relaxation of the glass in our DFT code, 6 runs (99 atoms): 201 to 595 s each on 16 vCPUs (AMD EPYC).", "levels of the glass in our DFT code, once with HSE06 and twice with dielectric-dependent PBE0, 6 runs (99 atoms): 333 to 953 s each on 16 vCPUs (AMD EPYC, Intel Xeon).", "melt and quench of the insulator on the channel with PET-MAD, 10 runs (212 atoms): 420 to 1,772 s each on 16 vCPUs (AMD EPYC, Intel Xeon).", "r²SCAN relaxation of the stack in our DFT code, 10 runs (212 atoms): 165 to 870 s each on 16 vCPUs (AMD EPYC, Intel Xeon)."]}